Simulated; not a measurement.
{"formula": "Tl2NbBr4F2", "space_group": "I4/mmm", "property": "relaxed structure and formation energy", "method": {"name": "r²SCAN+rVV10", "program": "our DFT code"}, "notes": ["The values with spin–orbit coupling rest on a further run, with no atom moved and the spins started along c. All the others leave it out. In our tests on six compounds, our DFT code and VASP differed by 0.01 eV per atom on average in the coupling's effect on the formation energy.", "The hull is built from a list of measured and predicted phases of these elements, in the same method. Most of those were relaxed by a learned potential and then loosely by DFT, which in a few left the potential's cell as it was.", "In our tests the cohesive energies of 22 transition metals missed by 0.4 eV per atom on average, and a compound carries its elements' errors in proportion.", "Without spin–orbit coupling, which lowers free atoms of Tl, Pb, Bi and Po, the cohesive energy is too high.", "Our list of phases has no other structure of this formula, so none was compared.", "Its gap is called direct or indirect in the zone of the magnetic cell, which is twice as large as the crystal's primitive cell and folds its bands.", "Without a U, the gap in r²SCAN+rVV10 of a compound with moments on an open d shell can be several times too narrow.", "r²SCAN+rVV10 can choose the wrong magnetic order, or give one to a crystal that really has none."], "structure": {"cell": {"a": 7.561, "c": 8.427}, "sites": [["Tl", "4d", 0, 0.5, 0.25], ["Nb", "2a", 0, 0, 0], ["Br", "8h", 0.2455, 0.2455, 0], ["F", "4e", 0, 0, 0.224]], "relaxed_in": "r²SCAN+rVV10", "before_relaxation": {"source": "a calculated one, made by putting other elements into a structure from the Materials Project or the Crystallography Open Database and relaxing it with the learned potential PET-OMat", "space_group": "C2/m", "cell": {"a": 8.942, "b": 11.073, "c": 7.038, "beta": 128.53}, "sites": [["Tl", "4g", 0, 0.246, 0], ["Nb", "2c", 0, 0, 0.5], ["Br", "4h", 0, 0.2386, 0.5], ["Br", "4i", 0.2474, 0, 0.9791], ["F", "4i", 0.207, 0, 0.4835]]}}, "values": {"formation_energy_eV_per_atom": -1.654, "energy_above_hull_meV_per_atom": 0, "cohesive_energy_eV_per_atom": 3.79, "band_gap_eV": 1.31, "gap_is_direct": false, "least_direct_gap_eV": 1.43, "density_g_per_cm3": 5.92, "volume_Å3_per_atom": 26.77, "magnetic_order": "antiferromagnetic", "kind_of_order_is_decided_in_this_method": true, "net_moment_μB_per_formula_unit": 0.0, "formation_energy_with_spin_orbit_eV_per_atom": -1.613, "band_gap_with_spin_orbit_eV": 1.3, "dimensions_of_bonding": 3, "is_polar": false, "nearest_neighbours_Å": {"Nb–F": 1.89, "Nb–Br": 2.63, "Tl–Br": 3.4}, "neighbours": {"Tl": "8 Br at 3.40 Å [TlBr₈ cube]", "Nb": "2 F at 1.89 Å (180° apart) and 4 Br at 2.63 Å [NbF₂Br₄ octahedron]", "Br": "1 Nb at 2.63 Å and 4 Tl at 3.40 Å", "F": "1 Nb at 1.89 Å"}, "shortest_distances_of_other_pairs_Å": {"Tl–F": 3.79}, "lowest_mixture_of_other_formulas": [{"formula": "Tl2NbBr6", "space_group": "P2_1/c", "share_of_atoms": 0.417, "formation_energy_eV_per_atom": -1.038, "structure_is_from": "Alexandria"}, {"formula": "TlNbF6", "space_group": "R-3", "share_of_atoms": 0.296, "formation_energy_eV_per_atom": -3.115, "structure_is_from": "our own calculations"}, {"formula": "TlBr", "space_group": "Pm-3m", "share_of_atoms": 0.185, "formation_energy_eV_per_atom": -0.954, "structure_is_from": "the Materials Project"}, {"formula": "Nb3Br8", "space_group": "R-3m", "share_of_atoms": 0.102, "formation_energy_eV_per_atom": -1.123, "structure_is_from": "the Materials Project"}], "energy_above_that_mixture_meV_per_atom": -8}, "notes_on_the_results": {"notes": ["DFT reaches this structure both by itself and after a learned potential has taken the relaxation's first steps. No distortion of lower symmetry was looked for, except any that an order of spins or orbitals brings, so the crystal may be unstable against one.", "The crystal's relaxation began in space group C2/m with 9 atoms in the primitive cell, and ended within 0.03 Å of the higher symmetry of space group I4/mmm.", "Through its 8 Br, Tl shares faces with 2 Tl, edges with 4 Tl and 4 Nb, and corners with 8 Tl. Through its 4 Br and 2 F, Nb shares edges with 8 Tl.", "The formation energy is relative to hcp Tl, bcc Nb, solid Br₂ and F₂ molecules."], "on_the_method": {"known_error": "On compounds with a large volume per atom in our tests, it missed measured formation enthalpies by 0.06 eV per atom and volumes by 1.7% on average. Its competing phases and elements may have used any of our builds. Put on one zero, their energies agreed within 0.13 meV per atom in nine of ten, but about one magnetic run in fifty ended in another state."}}, "run_times": {"relaxation_and_ground_state": ["Our DFT code, r²SCAN+rVV10 single point, 5 runs (9 atoms): from 7 s (36 k-points, spin-polarised) to 20 s (48 k-points, spin-polarised, light settings) on 4 vCPUs, summing to 67 s.", "Our DFT code, r²SCAN+rVV10 single point, 2 runs (18 atoms, 24 k-points, spin-polarised, light settings): 7 to 9 s each on 16 vCPUs (Intel Xeon).", "Our DFT code, r²SCAN+rVV10 relaxation, 3 runs (9 atoms, spin-polarised): from 14 s (3×3×3 k-mesh, 5 steps) to 51 s (45 k-points, 9 steps) on 4 vCPUs (Intel Xeon 6975P-C), summing to 1.8 min.", "Our DFT code, r²SCAN+rVV10 relaxation, 3 runs (spin-polarised): from 7 s (9 atoms, 168 k-points, 2 steps) to 23 s (18 atoms, 84 k-points, 2 steps) on 16 vCPUs, summing to 45 s.", "Our DFT code, r²SCAN+rVV10 single point with band energies, 3 runs (18 atoms, spin-polarised): from 12 s (12 k-points, bands at 13 k-points) to 31 s (84 k-points, bands at 70 k-points) on 16 vCPUs (Intel Xeon), summing to 65 s.", "Our DFT code, r²SCAN+rVV10+SOC single point with band energies (18 atoms, 12 k-points, bands at 13 k-points): 42 s on 16 vCPUs (Intel Xeon).", "Together these used 57 vCPU-minutes."]}}